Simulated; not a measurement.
{"formula": "SrCu2(BO3)2", "space_group": "I4/mcm", "property": "dielectric response", "method": {"name": "r²SCAN finite displacements for the vibrations and the Born charges, by forces and Berry phases, and HSE06 perturbation theory for the electronic permittivity, at 0 K, in its magnetic order and averaged over that order's domains", "program": "dft", "known_error": "In our tests of this method on magnetic insulators in which HSE06 gave a value, most of them with a U, the electronic permittivity was typically 5% from the measured one (12 crystals, whose mean errors reached 10%), and the static one typically 7% (15, many measured at room temperature, whose mean errors reached 21%)."}, "notes": ["Perturbation theory here doesn't take r²SCAN with spin, so the electronic permittivity is HSE06's, on the same structure.", "The indices and the reflectance, at normal incidence, hold well below the gap and above the vibrations, and the polarisability is by Clausius and Mossotti's relation. A single permittivity is a mean over directions, and the single index and the reflectance follow from the mean electronic permittivity. The principal indices are listed lowest first, and the birefringence is their spread.", "Tensors have x along a and y in the plane of a and b, and a Born tensor is that of the atom at its site's listed position, with a row for each direction of the field. An element's sites are numbered in the structure's order.", "The listed frequencies are harmonic, at Γ and transverse, with each degenerate set given once, and a negative one is imaginary. Stability away from Γ wasn't calculated.", "The remaining notes are on the crystal's structure and ground state.", "A non-collinear magnetic order, of which none was calculated, may be lower.", "r²SCAN can choose the wrong magnetic order, or give one to a crystal that really has none."], "caution": "Some of these results are doubtful; see the notes after them.", "structure": {"cell": {"a": 9.018, "c": 6.652}, "sites": [["Sr", "4a", 0, 0, 0.25], ["Cu", "8h", 0.1146, 0.6146, 0], ["B", "8h", 0.2959, 0.7959, 0], ["O", "8h", 0.4026, 0.9026, 0], ["O", "16k", 0.1461, 0.8276, 0]], "relaxed_in": "r²SCAN", "starting_structure": "a measured one from the Crystallography Open Database"}, "values": {"static_permittivity": null, "electronic_permittivity": 3.03, "ionic_permittivity": null, "refractive_index": 1.74, "principal_refractive_indices": [1.572, 1.817, 1.817], "birefringence": 0.245, "reflectance_below_the_gap": 0.073, "electronic_polarisability_Å3_per_formula_unit": 13.0, "static_permittivity_tensor": null, "electronic_permittivity_tensor": [[3.3, 0, 0], [0, 3.3, 0], [0, 0, 2.47]], "born_charges_e": [{"site": "Sr", "mean": 2.69, "tensor": [[2.72, 0, 0], [0, 2.72, 0], [0, 0, 2.62]]}, {"site": "Cu", "mean": 1.64, "tensor": [[2.06, 0.33, 0], [0.33, 2.06, 0], [0, 0, 0.8]]}, {"site": "B", "mean": 2.01, "tensor": [[2.68, 1.02, 0], [1.02, 2.68, 0], [0, 0, 0.68]]}, {"site": "O1", "mean": -1.66, "tensor": [[-2.1, -0.86, 0], [-0.86, -2.1, 0], [0, 0, -0.79]]}, {"site": "O2", "mean": -1.66, "tensor": [[-2.12, -0.07, 0], [0.13, -1.88, 0], [0, 0, -1.0]]}], "infrared_active_frequencies_cm-1": [83, 138, 142, 208, 209, 310, 420, 441, 664, 675, 677, 938, 1238, 1337], "permittivity_that_each_adds": null, "other_optical_frequencies_cm-1": [-24, 76, 95, 107, 114, 116, 158, 165, 192, 197, 228, 236, 258, 280, 295, 312, 318, 377, 442, 454, 477, 609, 664, 676, 689, 694, 707, 960, 960, 1200, 1234, 1358, 1388], "highest_polar_longitudinal_frequency_cm-1": 1429}, "ground_state": {"method": "r²SCAN", "program": "dft", "energy_above_hull_meV_per_atom": 35, "magnetic_order": "antiferromagnetic"}, "notes_on_the_results": {"notes": ["The static permittivity is too unsure to count as a result. A vibration at Γ is imaginary, at 24i cm⁻¹, so in r²SCAN the crystal would distort, unless zero-point motion or heat holds it. The ions' response holds only at a minimum. Moving the atoms along the vibration at 24i cm⁻¹ would lower the space group to I-42m. As calculated, the static permittivity would be 6.91 in the plane of a and b and 6.08 along c, with a mean of 6.63.", "The lowest optical vibration's kinetic energy is 64% Cu and 35% O, and the highest one's 72% B and 28% O.", "By site, the lowest vibration's kinetic energy is 64% Cu and 34% O1.", "Where the gap without exact exchange is narrow or closed, as it is here, HSE06's electronic permittivity can be far off.", "The structure's symmetry forbids piezoelectricity.", "For comparison, the crystal was relaxed again and calculated wholly in PBEsol, with a U of 7 eV on Cu. Its volume there is 0.4% smaller. That gives a mean electronic permittivity of 3.63 and no firm static one, with the lowest vibration at 46i cm⁻¹. That relaxation, and any run in PBEsol with phonons or Berry phases, count in this record's times, but not in its values.", "The remaining notes are on the crystal's structure and ground state.", "Without a U, the gap in r²SCAN of a compound with moments on an open d shell can be several times too narrow."]}, "run_times": {"this_property": ["r²SCAN finite-difference Γ-point phonons with their ground state (22 atoms, 72 k-points, spin-polarised): 31 min on 16 vCPUs (AMD EPYC).", "r²SCAN single point with Berry-phase polarisation, 23 runs (22 atoms, 5×5×5 k-mesh, spin-polarised): 86 s to 4.8 min each on 16 vCPUs (AMD EPYC), summing to 55 min.", "HSE06 single point (22 atoms, 3×3×3 k-mesh, spin-polarised): 86 s on 16 vCPUs (AMD EPYC).", "HSE06 DFPT permittivity and Born charges with their ground state (22 atoms, 3×3×3 k-mesh, spin-polarised): 15 min on 32 vCPUs (AMD EPYC).", "PBEsol+U single point, 4 runs (22 atoms, spin-polarised): from 14 s to 22 s (both of those: 32 k-points) on 4 vCPUs (AMD EPYC), summing to 66 s.", "PBEsol+U single point (22 atoms, 144 k-points, spin-polarised): 18 s on 16 vCPUs (AMD EPYC).", "PBEsol+U search for the lowest filling of the orbitals, 2 runs (22 atoms, 16 k-points, spin-polarised, light settings): 13 to 17 s each on 4 vCPUs (AMD EPYC).", "PBEsol+U relaxation (22 atoms, 32 k-points, spin-polarised, 6 steps): 15 s on 16 vCPUs (AMD EPYC).", "PBEsol+U single point with band energies, 3 runs (22 atoms, 144 k-points, spin-polarised): from 24 s (bands at 15 k-points) to 30 s (bands at 32 k-points) on 16 vCPUs (AMD EPYC), summing to 81 s.", "PBEsol+U DFPT Γ-point phonons, permittivity and Born charges with their ground state (22 atoms, 72 k-points, 192-point k-mesh for the field's response in a reduced basis, spin-polarised): 31 min on 16 vCPUs (AMD EPYC).", "Together these used 40 vCPU-hours."]}}